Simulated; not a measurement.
{"reaction": "[CeCl(H₂O)₇]³⁺ + e⁻ ⇌ [CeCl(H₂O)₇]²⁺", "what": "Reduction of Ce(IV) with 1 × chloride, at a net charge of +3, to Ce(III), with no proton", "ligand": {"name": "chloride", "as_a_neutral_molecule": "HCl", "SMILES_without_its_movable_protons,_and_with_its_donors_numbered": "[Cl-:1]"}, "about": "An equilibrium in water at 25 °C and infinite dilution, of the sort that decides what wet etches, cleans and polishes dissolve and keep in solution. A complex here has one central atom, and is given in its lowest form found, with whatever number of bound waters that has. Ions and ligands are crossed to fill series, so many of these species would really precipitate, polymerise or react further, or form too slowly to be seen, and none of that is considered.", "series": ["Reduction of M(IV) with 1 × chloride, at a net charge of +3, to M(III), with no proton", "Reduction of Ce(IV) with 1 × L, at a net charge of +3, to Ce(III), with no proton", "Reduction of Ce(IV) with n × chloride, at a net charge of +4 − n, to Ce(III), with no proton", "Reduction of Ce(IV) with 1 × chloride, at a net charge of q, to Ce(III), with no proton"], "method": {"solvent": "There are two models of the water, both inside a continuum. The fuller one gives each solute 12 explicit outer waters, beyond any that are bound to its centre. The other has no outer waters. The continuum has no hydrogen bonds, and hydrates small or highly charged ions too weakly, so without outer waters a reaction that neutralises charge is often too favourable by many powers of ten.", "structures": "The learned potential OrbMol-v2, with a cheap continuum and corrections from DFT, searched the number of bound waters, the donors, the protons' places, the shape and the conformation. The lowest forms were then relaxed in B3LYP-D4 by PySCF, in C-PCM water with SMD's radii, with def2-SVP on H to F, def2-TZVP on heavier atoms (less the main groups' f functions), and diffuse functions on N, chalcogens and halogens. They were ranked by their free energy in ωB97M-V, the main method, less 8 kJ/mol for each bound water, which is our estimate of its gain from outer waters. The lowest was given outer waters, as were any close second and any likely form with one or two more bound waters, which may last only among outer ones. The lowest of those was then taken, by that method and the potential's vibrations, or by DFT's own where those were in doubt. It's used in every method. The model with no outer waters uses the form from which that cluster was begun, which needn't be its own lowest. Except under its clusters, a species is described below as it is with no outer waters.", "outer_waters": "The learned potential searched about 250 arrangements of the outer waters on that form, and B3LYP-D4 relaxed the whole of the likeliest cluster in which the solute keeps its protons and ligands. Its vibrations are from one-sided differences of DFT's forces, less the potential's estimate of their anharmonic error. A solute X has the chemical potential of X(H₂O)₁₂, less that of (H₂O)₁₂ at a twelfth of the liquid's concentration. One minimum so stands for the liquid's many arrangements. Bound waters may come off as it relaxes, which leaves more than 12 outer ones, and those further ones are subtracted at water's own chemical potential. The solute's conformation isn't searched again among the waters, so it may keep an inner hydrogen bond that they would really open. A free ligand, or an ion with only water's ligands, usually has the mean of two or three independent searches. Any CCSD(T) value with outer waters is ωB97M-V's, plus what CCSD(T) changes in the reaction without them, in which each proton is for this counted as H₃O⁺ less H₂O. There is none if a species has another form among the waters.", "free_energies": "All methods share the terms for nuclear motion: a rigid rotor with B3LYP-D4's unscaled harmonic vibrations, from differences of its forces, with Grimme's free-rotor entropy for modes under about 100 cm⁻¹. Small imaginary wavenumbers, which waters' nearly free turns often give, count as real. The terms include the spin's multiplicity and the symmetry number, which for a complex and its clusters is that of its donors on the nearest ideal polyhedron, halved if it's chiral and its ligand isn't. A linear complex has the whole molecule's, if that is larger. Other forms, conformers and orbital degeneracy aren't counted. Solutes are at 1 mol/L, and water is the pure liquid.", "stand_ins": "So it searched again, with a closed-shell element standing in for the centre, for the forms and outer waters of [CeCl(H₂O)₇]³⁺, and for the forms and outer waters of [CeCl(H₂O)₇]²⁺. DFT relaxed both results with the real element, and the second was taken if it was clearly lower or a new form.", "energies": "Final energies are single points by PySCF, in the def2-TZVPD basis with density fitting, in SMD's continuum of water at 25 °C, with SMD18's radii for Br and I and at least 2 Å for each metal. Elements past Kr have def2's scalar-relativistic core potentials, and there is no other relativity, no spin–orbit coupling and no counterpoise correction. The second continuum is C-PCM, with 1.2 times the van der Waals radii (1.32 Å for H, and at least 2.4 Å for metals) and no surface tensions. The values in a vacuum are on the same structures. There most ions with two or more negative charges don't bind their last electrons, which only the basis holds in. Ce has def2-TZVP, with no diffuse functions. Open shells are unrestricted. Several fillings of the centre's open shell were tried where its levels lie close. ", "water": "With outer waters, a water molecule's chemical potential is the step from (H₂O)₁₂ to (H₂O)₁₃, by the means of about 16 searches of each. Without them, it's that of one molecule in the continuum, at 55.34 mol/L.", "protons": "With outer waters, the proton's chemical potential is calculated, as the step from (H₂O)₁₂ to H⁺(H₂O)₁₂. Without them it isn't calculated: its hydration free energy is −1112.5 kJ/mol, which Tissandier and colleagues derived from measurements (as given by Kelly, Cramer and Truhlar, J. Phys. Chem. B 111, 408).", "electrons": "The electron is at the standard hydrogen electrode, with H₂ gas at 1 bar calculated in the same method.", "properties": "Charges, spins and Wiberg's bond orders are of ωB97M-V's orbitals in SMD, in intrinsic atomic orbitals that are built on the free atoms' Hartree–Fock orbitals. The frontier levels are that calculation's too, where the lowest empty one is often a diffuse state, and the dipole is about the centre of mass.", "tests": "Of 464 species that were searched again with twice the starts, 13 came out over 14 kJ/mol lower with outer waters, which is 2.5 powers of ten in a constant, and 13 as much higher. The largest fall was 25 kJ/mol. Of 925 searches of outer waters on ions that had several, 1 ended over 25 kJ/mol above their middle one, or the lower of two. Such a stray is left out, but wouldn't be noticed in a complex with a ligand, which nearly always has only one. In 189 reactions with no outer waters, ωB97M-V/def2-QZVPPD was 2.9 kJ/mol from the main method on average (4.2% of their free energies' mean size). In 189 reactions with no outer waters, ωB97M-V by Psi4 was 0.9 kJ/mol from the main method on average (1.3% of their free energies' mean size).", "runs": "The runs below include those on rival forms, whose warnings needn't apply to the forms that are used."}, "results": [{"model": "with 12 outer waters", "equation": "[CeCl(H₂O)₇]³⁺ + e⁻ ⇌ [CeCl(H₂O)₇]²⁺", "known_error": "Against 76 potentials that were measured, or follow from measured constants, ωB97M-V's values with 12 outer waters were 0.20 V off on average (34% of their mean size), with a mean error of +0.12. The other methods' average misses were: PBE0-D3(BJ) 0.19, r²SCAN-D4 0.31, CCSD(T) 0.08 (on 12). Between like-charged cases that differ only in the ion or the ligand, the 104 changes were off by 35% of their measured mean size, and 96% of the 83 of 0.2 V or more had the right sign. Within one oxidation state, the 46 changes were off by 14% of their measured mean size, and 100% of the 35 of 0.2 V or more had the right sign. The check of ωB97M-V, whose marks were 0.3 V, 50% and 85%, was passed. For the 11 with this case's charges, the mean error was +0.10, with a standard deviation of 0.11. For the 3 with this ion, the mean error was +0.38. For the 6 with this ligand, the mean error was +0.02, with a standard deviation of 0.19.", "scatter": "Independent searches of one solute's outer waters scatter by about 6 kJ/mol, which here is a standard deviation of about 0.08 in the value.", "standard potential against the hydrogen electrode, in V": {"ωB97M-V": 2.04, "PBE0-D3(BJ)": 2.03, "r²SCAN-D4": 0.97}, "agreement": "The 3 methods agree in sign, and span 1.07, or 52% of ωB97M-V's value. They share the structures and the model of the water, whose errors aren't in that spread."}, {"model": "with no outer waters", "equation": "[CeCl(H₂O)₇]³⁺ + e⁻ ⇌ [CeCl(H₂O)₇]²⁺", "known_error": "Against 76 potentials that were measured, or follow from measured constants, ωB97M-V's values with no outer waters were 0.47 V off on average (83% of their mean size), with a mean error of +0.43. The other methods' average misses were: PBE0-D3(BJ) 0.36, r²SCAN-D4 0.27, LC-ωPBE-D3(BJ) 0.44, CCSD(T) 0.29 (on 12). Between like-charged cases that differ only in the ion or the ligand, the 104 changes were off by 29% of their measured mean size, and 99% of the 83 of 0.2 V or more had the right sign. Within one oxidation state, the 46 changes were off by 18% of their measured mean size, and 100% of the 35 of 0.2 V or more had the right sign. The check of ωB97M-V, whose marks were 0.3 V, 50% and 85%, was missed. For the 11 with this case's charges, the mean error was +0.71, with a standard deviation of 0.29. For the 3 with this ion, the mean error was +0.79. For the 6 with this ligand, the mean error was +0.51, with a standard deviation of 0.38.", "standard potential against the hydrogen electrode, in V": {"ωB97M-V": 2.68, "PBE0-D3(BJ)": 2.47, "r²SCAN-D4": 1.51, "LC-ωPBE-D3(BJ)": 2.98}, "agreement": "The 4 methods agree in sign, and span 1.47, or 55% of ωB97M-V's value. They share the structures and the model of the water, whose errors aren't in that spread.", "in_another_continuum": {"ωB97M-V in C-PCM": 3.26}}], "free_energy's_parts_kJ_per_mol, with H₂ as the reductant": {"ωB97M-V energy in a vacuum": -30.0, "ωB97M-V SMD solvation": 924.6, "the protons' cited hydration": -1112.5, "B3LYP-D4 nuclear motion, with spin and symmetry": -41.0, "total with no outer waters": -259.0, "ωB97M-V change to the model with outer waters": 62.3, "total with 12 outer waters": -196.6}, "species": [{"species": "[CeCl(H₂O)₇]³⁺", "spin": "singlet", "coordination_number": 8, "shape": "square antiprismatic", "bonds_to_the_centre": [{"donor": "Cl", "B3LYP-D4_lengths_Å": [2.592], "ωB97M-V_bond_orders": [1.13]}, {"donor": "H₂O", "B3LYP-D4_lengths_Å": [2.421, 2.431, 2.431, 2.434, 2.448, 2.457, 2.461], "ωB97M-V_bond_orders": [0.47, 0.46, 0.46, 0.46, 0.45, 0.44, 0.43]}], "ωB97M-V_charges_e": {"Ce": 1.45, "Cl": -0.29, "H₂O, on average": 0.26}, "most_positive_proton": {"on": "O", "ωB97M-V_charge_e": 0.447, "B3LYP-D4_bond_length_Å": 0.973}, "ωB97M-V_levels_eV": {"highest filled": -11.312, "lowest empty": -3.294}, "ωB97M-V_dipole_D": 19.01, "ωB97M-V_SMD_solvation_energy_kJ_per_mol": -1953.1, "B3LYP-D4_zero_point_energy_kJ_per_mol": 446.9, "symmetry_number": 1, "searched": {"relaxations by the learned potential": 396, "constitutions ranked by DFT": 14, "forms that DFT began to relax": 12}, "other_forms": [{"form": "[CeCl(H₂O)₈]³⁺", "spin": "singlet", "shape": "tricapped trigonal prismatic", "donors": {"Cl": 1, "H₂O": 8}, "free_energy_above_it_with_no_outer_waters_kJ_per_mol": {"ωB97M-V": -1.7, "PBE0-D3(BJ)": 4.2, "r²SCAN-D4": -3.0, "LC-ωPBE-D3(BJ)": 5.7}}, {"form": "[CeCl(H₂O)₉]³⁺", "spin": "singlet", "shape": "bicapped square antiprismatic", "donors": {"Cl": 1, "H₂O": 9}, "free_energy_above_it_with_no_outer_waters_kJ_per_mol": {"ωB97M-V": 34.7, "PBE0-D3(BJ)": 45.7, "r²SCAN-D4": 28.2, "LC-ωPBE-D3(BJ)": 50.6}}], "B3LYP-D4_harmonic_wavenumbers_cm⁻¹": "21 68 82 91 99 114 116 125 132 139 145 147 153 157 163 178 184 193 199 210 237 240 246 250 254 276 289 302 307 327 339 350 352 373 412 488 516 519 522 549 583 590 1544 1556 1564 1567 1567 1576 1596 3720 3722 3722 3723 3723 3725 3729 3800 3803 3804 3807 3808 3808 3812", "B3LYP-D4_atoms_Å": "Ce 0.000 0.000 0.000; Cl -1.348 -2.148 0.534; O 0.754 -1.593 -1.699; O 1.466 1.759 0.891; O -1.826 0.064 -1.649; O -0.440 0.121 2.391; O 1.886 -1.176 0.960; O -1.402 1.957 0.330; O 0.919 1.238 -1.879; H 2.253 -0.848 1.799; H -1.910 0.902 -2.136; H -1.238 2.493 1.126; H 1.095 2.187 -1.760; H 0.877 -2.534 -1.487; H 1.307 2.668 0.585; H -0.583 -0.648 2.967; H 2.639 -1.396 0.386; H 0.472 1.142 -2.737; H -1.844 -0.637 -2.323; H -1.494 2.583 -0.409; H 2.422 1.602 0.803; H 0.091 0.759 2.899; H 1.533 -1.326 -2.217", "forms_compared_with_outer_waters": {"about": "Each is from its own search, and as DFT left it. Their free energies are by ωB97M-V and the learned potential's vibrations, and are unsure by about 10 kJ/mol. ", "forms": [{"form": "[CeCl(H₂O)₇]³⁺", "spin": "singlet", "shape": "square antiprismatic", "donors": {"Cl": 1, "H₂O": 7}, "free_energy_kJ_per_mol": 0}, {"form": "[CeCl(H₂O)₈]³⁺", "spin": "singlet", "shape": "capped square antiprismatic", "donors": {"Cl": 1, "H₂O": 8}, "free_energy_kJ_per_mol": 0}]}, "its_clusters_with_outer_waters": [{"hydrogen_bonds_given_to_the_outer_waters": 12, "hydrogen_bonds_taken_from_them": 1, "ωB97M-V_charge_on_them_e": 0.94, "B3LYP-D4_bonds_to_the_centre_Å": {"Cl": [2.652], "H₂O": [2.365, 2.372, 2.403, 2.413, 2.438, 2.497, 2.497]}, "ωB97M-V_chemical_potential_less_that_with_no_outer_waters_kJ_per_mol": -66.7}], "the_first_cluster's_B3LYP-D4_atoms_Å": "Ce 0.000 0.000 0.000; Cl -1.197 -2.322 0.455; O 1.099 -1.498 -1.580; O 1.336 1.810 0.873; O -1.649 -0.157 -1.869; O -0.633 -0.035 2.415; O 1.806 -0.996 1.156; O -1.671 1.617 0.467; O 0.777 1.351 -1.829; H 1.984 -0.798 2.122; H -2.181 0.668 -1.969; H -1.542 2.317 1.179; H 1.728 1.661 -1.857; H 1.253 -2.411 -1.293; H 1.111 2.731 0.584; H -0.439 -0.863 2.883; H 2.690 -1.100 0.710; H 0.573 0.985 -2.722; H -1.183 -0.258 -2.732; H -2.144 2.026 -0.297; H 2.324 1.708 0.797; H -0.219 0.680 2.953; H 1.953 -1.181 -1.992; O 3.997 1.552 0.616; H 4.609 1.951 1.252; H 4.253 0.604 0.524; O -1.208 3.488 2.268; H -0.630 3.011 2.898; H -0.582 3.978 1.693; O 1.522 3.461 5.775; H 2.455 3.370 6.027; H 1.398 4.414 5.641; O 2.249 -0.488 3.728; H 3.186 -0.338 3.926; H 1.811 0.383 3.857; O 4.110 4.167 -3.480; H 5.048 4.148 -3.729; H 3.996 5.019 -3.030; O 3.332 2.000 -2.006; H 3.638 2.798 -2.501; H 3.718 2.035 -1.103; O 0.628 4.354 0.302; H 1.312 5.032 0.424; H 0.248 4.529 -0.574; O 3.427 -0.644 -2.557; H 3.472 0.346 -2.531; H 3.762 -0.924 -3.422; O 4.222 -1.099 -0.001; H 4.101 -1.084 -0.981; H 4.869 -1.792 0.198; O -0.051 0.067 -4.105; H -0.384 0.512 -4.900; H 0.508 -0.659 -4.425; O 0.807 1.926 3.659; H 1.297 2.182 2.855; H 1.098 2.515 4.401; O -2.931 2.286 -1.836; H -2.591 2.986 -2.416; H -3.897 2.380 -1.851"}, {"species": "[CeCl(H₂O)₇]²⁺", "spin": "doublet", "spins_tried": ["doublet"], "ωB97M-V_⟨S²⟩": 0.75, "coordination_number": 8, "shape": "dodecahedral", "bonds_to_the_centre": [{"donor": "Cl", "B3LYP-D4_lengths_Å": [2.807], "ωB97M-V_bond_orders": [0.62]}, {"donor": "H₂O", "B3LYP-D4_lengths_Å": [2.549, 2.552, 2.582, 2.583, 2.588, 2.589, 2.598], "ωB97M-V_bond_orders": [0.32, 0.32, 0.3, 0.3, 0.3, 0.3, 0.29]}], "ωB97M-V_charges_e": {"Ce": 1.43, "Cl": -0.62, "H₂O, on average": 0.17}, "ωB97M-V_spin_on_the_centre": 1.01, "most_positive_proton": {"on": "O", "ωB97M-V_charge_e": 0.432, "B3LYP-D4_bond_length_Å": 0.971}, "ωB97M-V_levels_eV": {"highest filled": -9.265, "lowest empty": 0.202}, "ωB97M-V_dipole_D": 20.99, "ωB97M-V_SMD_solvation_energy_kJ_per_mol": -1028.5, "B3LYP-D4_zero_point_energy_kJ_per_mol": 434.4, "symmetry_number": 1, "searched": {"relaxations by the learned potential": 528, "constitutions ranked by DFT": 18, "forms that DFT began to relax": 16}, "other_forms": [{"form": "[CeCl(H₂O)₈]²⁺", "spin": "doublet", "shape": "capped square antiprismatic", "donors": {"Cl": 1, "H₂O": 8}, "free_energy_above_it_with_no_outer_waters_kJ_per_mol": {"ωB97M-V": -3.2, "PBE0-D3(BJ)": 0.0, "r²SCAN-D4": -2.6, "LC-ωPBE-D3(BJ)": 3.0}}, {"form": "[CeCl(H₂O)₆]²⁺", "spin": "doublet", "shape": "capped trigonal prismatic", "donors": {"Cl": 1, "H₂O": 6}, "free_energy_above_it_with_no_outer_waters_kJ_per_mol": {"ωB97M-V": 10.6, "PBE0-D3(BJ)": 5.6, "r²SCAN-D4": 12.3, "LC-ωPBE-D3(BJ)": 5.0}}], "B3LYP-D4_harmonic_wavenumbers_cm⁻¹": "36 45 60 65 69 76 81 86 86 92 96 99 104 109 117 118 122 132 136 155 191 202 221 224 226 238 241 251 263 277 281 286 290 294 294 401 404 413 418 420 425 432 1555 1558 1560 1563 1566 1568 1569 3750 3752 3754 3755 3755 3756 3757 3830 3834 3834 3835 3835 3835 3837", "B3LYP-D4_atoms_Å": "Ce 0.000 0.000 0.000; Cl -1.342 0.936 2.281; O 1.708 1.404 1.337; O 2.237 0.060 -1.320; O -1.579 -1.916 0.734; O -2.257 0.423 -1.195; O -0.122 -1.744 -1.901; O 0.041 2.306 -1.093; O 1.450 -1.695 1.234; H 0.867 2.811 -1.023; H -1.877 -1.853 1.656; H 2.181 0.466 -2.200; H -0.847 -2.386 -1.847; H 2.639 1.136 1.288; H -2.824 -0.362 -1.268; H 1.297 -2.640 1.077; H 0.680 -2.271 -2.049; H 2.413 -1.576 1.208; H 2.671 -0.797 -1.462; H -2.203 0.784 -2.095; H 1.507 1.500 2.282; H -0.251 2.403 -2.013; H -1.252 -2.824 0.626", "forms_compared_with_outer_waters": {"about": "Each is from its own search, and as DFT left it. Their free energies are by ωB97M-V and the learned potential's vibrations, and are unsure by about 10 kJ/mol. ", "forms": [{"form": "[CeCl(H₂O)₇]²⁺", "spin": "doublet", "shape": "square antiprismatic", "donors": {"Cl": 1, "H₂O": 7}, "free_energy_kJ_per_mol": 0}, {"form": "[CeCl(H₂O)₆]²⁺", "spin": "doublet", "shape": "pentagonal bipyramidal", "donors": {"Cl": 1, "H₂O": 6}, "free_energy_kJ_per_mol": 12}]}, "its_clusters_with_outer_waters": [{"hydrogen_bonds_given_to_the_outer_waters": 13, "hydrogen_bonds_taken_from_them": 6, "ωB97M-V_charge_on_them_e": 0.54, "B3LYP-D4_bonds_to_the_centre_Å": {"Cl": [2.996], "H₂O": [2.502, 2.548, 2.55, 2.551, 2.595, 2.632, 2.653]}, "ωB97M-V_chemical_potential_less_that_with_no_outer_waters_kJ_per_mol": -11.4}], "the_first_cluster's_B3LYP-D4_atoms_Å": "Ce 0.000 0.000 0.000; Cl -1.584 1.556 2.012; O 1.720 1.717 1.010; O 1.881 0.132 -1.644; O -1.197 -1.937 1.360; O -2.265 -0.133 -1.158; O -0.123 -2.048 -1.515; O -0.506 2.112 -1.336; O 1.770 -1.260 1.419; H 0.081 2.879 -1.141; H -1.327 -1.713 2.311; H 2.294 1.000 -1.906; H -0.948 -2.552 -1.391; H 2.614 1.351 0.921; H -2.739 -0.985 -1.031; H 1.511 -2.210 1.464; H 0.621 -2.696 -1.461; H 1.728 -0.939 2.363; H 2.627 -0.450 -1.369; H -2.888 0.609 -1.022; H 1.608 1.937 1.975; H -1.429 2.424 -1.221; H -0.567 -2.693 1.355; O 3.668 -1.613 -0.498; H 4.617 -1.498 -0.342; H 3.211 -1.431 0.357; O 1.453 3.882 -0.619; H 1.620 3.248 0.119; H 1.400 4.765 -0.226; O -1.332 -0.944 3.915; H -1.979 -1.162 4.604; H -1.594 -0.064 3.567; O 3.090 2.441 -2.344; H 2.610 3.108 -1.808; H 3.949 2.310 -1.882; O 5.463 1.828 -1.017; H 5.375 1.923 -0.056; H 6.228 2.381 -1.245; O 2.035 -3.700 -1.191; H 2.779 -3.068 -1.041; H 2.345 -4.350 -1.838; O -3.194 2.422 -0.613; H -3.020 2.416 0.348; H -3.929 3.038 -0.753; O 1.456 -0.462 3.979; H 1.433 0.520 3.947; H 0.514 -0.712 4.095; O 1.982 4.574 4.737; H 1.733 5.378 4.253; H 1.634 4.712 5.632; O 0.810 -3.836 1.239; H 1.059 -4.552 1.842; H 1.260 -4.014 0.380; O 1.129 2.264 3.555; H 1.389 3.115 3.986; H 0.172 2.318 3.366; O -2.825 -2.745 -0.660; H -2.452 -2.601 0.240; H -3.606 -3.308 -0.554"}], "run_times": ["a search by a learned potential (OrbMol-v2, with a cheap continuum), with single points by B3LYP-D4 in C-PCM water in PySCF, 3 runs (3 to 29 atoms): 18 to 448 s each on 8 vCPUs (AMD EPYC, Intel Xeon).", "relaxation of the likeliest forms by B3LYP-D4 in C-PCM water, in PySCF, 6 runs (20 to 29 atoms): 573 to 1,994 s each on 16 vCPUs (AMD EPYC, Intel Xeon).", "a search by a learned potential (OrbMol-v2, with a cheap continuum), with single points and forces by B3LYP-D4 in C-PCM water in PySCF, 2 runs (26 to 29 atoms): 383 to 789 s each on 8 vCPUs (AMD EPYC, Intel Xeon).", "a search by a learned potential (OrbMol-v2, with a cheap continuum and a closed-shell stand-in for the centre), with single points and forces by B3LYP-D4 in C-PCM water in PySCF, 2 runs (26 atoms): 583 to 692 s each on 8 vCPUs (AMD EPYC).", "relaxation of the likeliest forms by B3LYP-D4 in C-PCM water, in PySCF (3 atoms): 17 s on 4 vCPUs (AMD EPYC).", "vibrations by B3LYP-D4 in C-PCM water, in PySCF, 2 runs (2 to 3 atoms): 5 to 7 s each on 4 vCPUs (AMD EPYC).", "def2-TZVPD single points in PySCF, in four functionals in SMD water, and in ωB97M-V also in C-PCM and a vacuum, 11 runs (2 to 26 atoms): 5 to 2,225 s each on 4 vCPUs (AMD EPYC, Intel Xeon).", "def2-TZVPD single points in PySCF, in four functionals in SMD water, and in ωB97M-V also in C-PCM and a vacuum (29 atoms): 1,053 s on 8 vCPUs (AMD EPYC).", "vibrations by B3LYP-D4 in C-PCM water, in PySCF, 6 runs (20 to 29 atoms): 606 to 2,055 s each on 16 vCPUs (AMD EPYC, Intel Xeon).", "a search of outer waters by a learned potential (OrbMol-v2, with a cheap continuum), 4 runs (59 to 62 atoms): 1,432 to 1,690 s each on 32 vCPUs (AMD EPYC).", "relaxation with outer waters by B3LYP-D4 in C-PCM water, in PySCF, 8 runs (59 to 62 atoms): 1,287 to 3,993 s each on 32 vCPUs (AMD EPYC, Intel Xeon).", "a search of outer waters by a learned potential (OrbMol-v2, with a cheap continuum), with a closed-shell stand-in for the centre, 4 runs (59 to 62 atoms): 1,186 to 2,085 s each on 32 vCPUs (AMD EPYC, Intel Xeon).", "def2-TZVPD single points in PySCF, in three functionals in SMD water, 4 runs (59 to 62 atoms): 1,376 to 1,680 s each on 32 vCPUs (AMD EPYC, Intel Xeon).", "vibrations with outer waters by B3LYP-D4 in C-PCM water, in PySCF, 8 runs (59 atoms): 2,691 to 6,821 s each on 32 vCPUs (AMD EPYC, Intel Xeon).", "a search by a learned potential (OrbMol-v2, with a cheap continuum and a closed-shell stand-in for the centre), with single points by B3LYP-D4 in C-PCM water in PySCF (29 atoms): 328 s on 32 vCPUs (AMD EPYC).", "vibrations by B3LYP-D4 in C-PCM water, in PySCF (26 atoms): 794 s on 32 vCPUs (AMD EPYC).", "relaxation by B3LYP-D4 in C-PCM water, in PySCF (2 atoms): 17 s on 4 vCPUs (AMD EPYC)."]}